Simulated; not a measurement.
{"formula": "TiCr6Mn2", "space_group": "C2/m", "property": "orbital make-up of the electronic states", "method": {"name": "r²SCAN, with Löwdin's projections of the states", "program": "our DFT code", "known_error": "In our tests on 61 crystals, our DFT code and VASP agreed within 0.05 eV on a centre and 1 point on a share nine times in ten, but another choice of orbitals often changes a share by 10 to 60% of itself, and typically moves a centre by 0.1 eV, or by 0.3 for an early metal's d and 0.7 for a metal's p."}, "notes": ["Our DFT code projects the states on free atoms' orbitals, made orthogonal by Löwdin's method, and our own script averages over energy, so counts and shares are approximate.", "A shell's centre is the mean energy of the middle 80% of its filled states, over all its element's atoms, and its marks are the means around their 10% and 90% points. Its count includes its share of the bonds, so a formally empty shell has one too.", "Energies are from the Fermi level, and states are counted down to −12 eV, or −17 for Ti 3d and Cr 3d. A shell may have gaps between its marks, so its centre is a mean and needn't be a level. Weight in a distant band can pull a mark far out, and the centre too.", "Densities of states are of both spins, and are converged to about 5%, except beside narrow peaks and in dips. Those at the Fermi level are averaged over about 0.1 eV, so beside a steep edge they take in its tail.", "The rest of the states lies in shells that aren't named, such as most elements' outer s, or in no orbital, as between the atoms. Most metals' empty p shells aren't projected on, so their neighbours' counts and shares take in part of that weight.", "The remaining notes are on the crystal's structure and ground state.", "r²SCAN puts the magnetic metals Cr, Fe and Co too low in energy beside many of their compounds, so one that has been made can seem unstable, most of all where that element is among its competing phases.", "r²SCAN can give a metal moments that are too large, or that the real one lacks, and can choose the wrong order.", "r²SCAN's large moments on Cr made several metals' volumes over 5% too large in our tests."], "values": {"filled_shells": {"Ti 3d": {"electrons_per_atom": 3.0, "centre_eV": -1.68, "lower_mark_eV": -3.8, "upper_mark_eV": -0.4}, "Cr 3d": {"electrons_per_atom": 5.1, "centre_eV": -2.57, "lower_mark_eV": -4.0, "upper_mark_eV": -1.3}, "Mn 3d": {"electrons_per_atom": 5.7, "centre_eV": -3.06, "lower_mark_eV": -4.2, "upper_mark_eV": -1.3}}, "states_at_the_fermi_level_per_eV_per_atom": 0.42, "mean_states_per_eV_per_atom_in_ranges_from_the_fermi_level": {"−1.5 to 0 eV": 0.58, "−0.3 to 0 eV": 0.33, "0 to 0.3 eV": 0.57, "0 to 1.5 eV": 1.3}, "shares_at_the_fermi_level_percent": {"Cr 3d": 48, "Mn 3d": 22, "Ti 3d": 13, "the rest": 17}, "states_at_the_fermi_level_per_eV_per_atom_of_its_element": {"Ti 3d": 0.5, "Cr 3d": 0.3, "Mn 3d": 0.41}}, "structure": {"cell": {"a": 9.502, "b": 2.983, "c": 9.054, "beta": 108.84}, "sites": [["Ti", "2a", 0, 0, 0], ["Cr", "4i", 0.0015, 0, 0.6647], ["Cr", "4i", 0.333, 0, 0.114], ["Cr", "4i", 0.3344, 0, 0.4469], ["Mn", "4i", 0.3308, 0, 0.7749]], "relaxed_in": "r²SCAN", "starting_structure": "a calculated one from the Alexandria database"}, "ground_state": {"method": "r²SCAN", "program": "our DFT code", "energy_above_hull_meV_per_atom": 56, "magnetic_order": "antiferromagnetic"}, "notes_on_the_results": {"notes": ["Within 1.5 eV of the Fermi level the density of states, per eV and atom and averaged over about 0.1 eV, is highest (2.07) at +1.45 eV. Within 1.5 eV of the Fermi level it is lowest (0.31) at −0.15 eV."]}, "run_times": {"this_property": ["Our DFT code, r²SCAN single point with density of states (18 atoms, 192 k-points, 1,408-point k-mesh for the density of states, spin-polarised): 1.9 min on 16 vCPUs (AMD EPYC)."]}}